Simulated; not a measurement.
{"material": "TiC on InGaP₂(110)", "family": "semiconductors under one contact", "design": {"semiconductor": "InGaP2", "face": "(110)", "contact": "TiC"}, "name": "TiC on InGaP₂(110)", "semiconductor": "InGaP2", "semiconductor_face": "(110)", "contact": "TiC", "contact_structure": "rock salt", "contact_space_group": "Fm-3m", "spin": "none, so any magnetic order is left out", "terminating_element": null, "segregated_element": null, "method": "Periodic cells of alternating semiconductor and contact, each with two interfaces and its own orientation of the contact, which takes the strain. The learned potential PET-MAD chose each cell's endings and arrangement. Our DFT code then relaxed all but the semiconductor's middle in r²SCAN (PAW, 480 eV). A barrier joins r²SCAN's Fermi level to the bulk's HSE06 band edges through the electrostatic potential in that middle, with spin–orbit coupling in the valence edge. It and the interface energy are means of the cell's two interfaces. The interface energy is against the bulk semiconductor and the strained contact, whose strain energy is the learned potential's, at the chemical potentials given, which are in the middle of any range that is left free, and against the pure element for any added atoms. That with no reservoir has each cell at the potentials that favour it least, of those that the two crystals allow with the difference between the two mixed elements held as given. A relaxation has settled once its forces are under 0.12 eV/Å and the next step promises under 0.03 eV, or once they are under 0.35 eV/Å and two steps have gained under 0.03 eV.", "check_against_measurements": {"summary": "The calculated electron barriers were compared with 84 published values, for cleanly laid metals and a few silicides on 16 semiconductors, and their difference between two semiconductors under one contact was 0.42 eV off (root mean square), or 0.38 eV without two partly finished cases. Diamond, SiC, GaN and ZnO were then set aside, as their barriers had been 0.6 to 1.2 eV off in separate checks of changing the contact, and on the other eleven it was 0.30 eV off, against 0.58 eV for predicting none, with barriers that were 0.16 eV too low on average, and nearly 0.4 eV on ZnS, ZnTe and CdTe. The difference between two contacts on one III–V crystal was worse than predicting none, and so was that between two nitrides or other such compounds on Si or Ge. On Ge, counting a later comparison, six of the seven contacts that were calculated under 0.35 eV measure 0.49 to 0.60. The ordered alloys, InAs, GaSb, AlSb, AlP, BP, BAs, BeTe, CdSe, the polar faces of CdS, compound contacts on any of these but Si and Ge, hole barriers, interface energies and the effect of changing the face are unchecked.", "properties": {"electron barrier": {"bar": "missed, with an error in a change of 0.42 eV, against a bar of 0.40 and 1.50 for predicting no change, once two partly finished cases are counted", "least_change_taken_as_resolved": "0.45 eV"}}, "failed": {"a barrier's change between two contacts on one III–V crystal": "an error in a change of 0.22 eV, against a bar of 0.40 and 0.17 for predicting no change", "a barrier's change between two nitrides or other such compounds on Si or Ge": "an error in a change of 0.36 eV, against a bar of 0.40 and 0.26 for predicting no change"}}, "notes": ["with one cell, the barrier is that of the arrangement found, and another search could give a different one", "every interface is clean and at 0 K; the search lets the outer 3 to 4 Å of each crystal mix, which for a reactive metal can take up most or all of the contact, as that may be only 11 Å thick", "the search is short and can miss the lowest arrangement, and the barriers have no image lowering or band bending", "the k-mesh is shifted to leave out the zone's centre, so states at a band's very edge aren't sampled; a negative barrier means that the Fermi level lies in the band, and its size is rough", "VASP supplied the band edges' small steps from the k-mesh to the true extrema, and the spin–orbit shift", "the two mixed elements' chemical potentials differ as the energies of formation of InP and GaP do, or as nearly as the contact allows", "InGaP₂ is an ordered crystal, which stands for the alloy with equal parts"], "electron_barrier_eV": 0.78, "hole_barrier_eV": 0.96, "hse06_band_gap_eV": 1.73, "interface_energy_J_per_m2": 0.54, "interface_energy_with_no_reservoir_J_per_m2": 1.7, "values_are": "means over the cells", "cells_without_a_result": 0, "barrier_standard_error_eV": 0.28, "barrier_standard_error_is": "from the difference between a cell's two interfaces", "chemical_potentials_against_the_elements_eV": {"In": -0.35, "Ga": -0.64, "P": -0.35, "Ti": -1.04, "C": -1.04}, "cells": [{"contact_face": "(111)", "contact_strains_percent": [4.9, -2.2], "area_angstrom2": 91.5, "formula": "C55Ga27In26P55Ti67", "electron_barrier_eV": 0.78, "hole_barrier_eV": 0.96, "interface_energy_J_per_m2": 0.54, "rough_electron_barriers_at_the_semiconductors_upper_and_lower_faces_from_the_field_in_its_middle_eV": [0.49, 1.06], "k_mesh": [4, 2, 1], "largest_force_eV_per_angstrom": 0.058, "relaxation_settled": true, "thickest_mixed_layer_angstrom": 0.8, "contact_atoms": 122, "contact_atoms_over_3.6_angstrom_from_the_semiconductors": 77, "structure_from_the_learned_potential": {"lattice_angstrom": [[8.004, 0.0, 0.0], [0.0, 11.427, 0.0], [2.129, 0.622, 40.979]], "species": ["Ti", "Ti", "Ti", "Ti", "Ti", "Ti", "Ti", "Ti", "Ti", "Ti", "Ti", "C", "C", "C", "C", "C", "C", "C", "C", "C", "C", "C", "Ti", "Ti", "Ti", "Ti", "Ti", "Ti", "Ti", "Ti", "Ti", "Ti", "Ti", "P", "P", "P", "P", "P", "P", "Ga", "Ga", "In", "In", "Ga", "In", "In", "In", "In", "P", "P", "P", "P", "Ga", "P", "Ga", "P", "Ga", "P", "Ga", "P", "P", "In", "P", "In", "P", "In", "P", "In", "Ga", "P", "Ga", "P", "Ga", "P", "Ga", "P", "P", "In", "P", "In", "P", "In", "P", "In", "Ga", "P", "Ga", "P", "Ga", "P", "Ga", "P", "P", "In", "P", "In", "P", "In", "P", "In", "Ga", "P", "Ga", "P", "Ga", "P", "Ga", "P", "P", "P", "P", "P", "In", "In", "In", "In", "Ga", "Ga", "Ga", "Ga", "P", "P", "P", "P", "P", "P", "P", "In", "P", "In", "In", "In", "Ti", "Ga", "Ga", "Ga", "Ga", "P", "P", "P", "P", "P", "Ti", "Ti", "Ti", "Ti", "Ti", "Ti", "Ti", "Ti", "Ti", "Ti", "Ti", "C", "C", "C", "C", "C", "C", "C", "C", "C", "C", "C", "Ti", "Ti", "Ti", "Ti", "Ti", "Ti", "Ti", "Ti", "Ti", "Ti", "Ti", "C", "C", "C", "C", "C", "C", "C", "C", "C", "C", "C", "Ti", "Ti", "Ti", "Ti", "Ti", "Ti", "Ti", "Ti", "Ti", "Ti", "Ti", "C", "C", "C", "C", "C", "C", "C", "C", "C", "C", "C", "Ti", "Ti", "Ti", "Ti", "Ti", "Ti", "Ti", "Ti", "Ti", "Ti", "Ti", "C", "C", "C", "C", "C", "C", "C", "C", "C", "C", "C"], "cartesian_positions_angstrom": [[1.204, 4.712, -15.01], [3.407, 2.631, -15.008], [0.485, 1.589, -15.009], [6.297, 3.673, -14.999], [7.77, 9.909, -14.984], [7.028, 6.791, -14.981], [1.958, 7.836, -14.969], [4.132, 5.767, -14.974], [5.567, 0.553, -14.975], [2.674, 10.933, -14.965], [4.844, 8.869, -14.958], [1.698, 2.998, -13.724], [0.977, 11.282, -13.659], [0.268, 8.168, -13.641], [6.794, 1.958, -13.646], [2.44, 6.122, -13.634], [7.538, 5.068, -13.638], [4.629, 4.024, -13.637], [6.062, 10.257, -13.619], [3.906, 0.9, -13.613], [5.355, 7.132, -13.602], [3.171, 9.199, -13.56], [2.895, 4.326, -12.662], [7.972, 3.32, -12.63], [0.757, 6.5, -12.606], [7.262, 0.231, -12.615], [2.199, 1.298, -12.618], [6.54, 8.549, -12.593], [5.847, 5.362, -12.548], [1.446, 9.553, -12.507], [5.091, 2.299, -12.472], [3.66, 7.463, -12.446], [4.35, 10.598, -12.452], [3.17, 2.808, -10.802], [2.285, 11.087, -10.792], [6.421, 3.711, -10.742], [5.006, 8.697, -10.752], [1.798, 7.572, -10.627], [5.87, 0.686, -10.578], [7.711, 10.183, -10.384], [4.117, 5.114, -10.345], [0.549, 1.731, -10.22], [7.374, 6.232, -9.935], [4.253, 10.721, -9.658], [6.092, 8.238, -8.183], [1.961, 8.454, -8.116], [1.971, 2.863, -8.063], [6.064, 3.007, -8.028], [7.947, 9.982, -8.032], [3.971, 4.457, -8.013], [0.065, 4.569, -7.973], [4.076, 9.791, -7.633], [8.004, 0.0, -6.003], [6.003, 7.021, -6.003], [8.004, 5.714, -6.003], [6.003, 1.308, -6.003], [4.002, 0.0, -6.003], [2.001, 7.021, -6.003], [4.002, 5.714, -6.003], [2.001, 1.308, -6.003], [8.004, 10.119, -4.002], [6.003, 8.57, -4.002], [8.004, 4.406, -4.002], [6.003, 2.857, -4.002], [4.002, 10.119, -4.002], [2.001, 8.57, -4.002], [4.002, 4.406, -4.002], [2.001, 2.857, -4.002], [8.004, 0.0, -2.001], [6.003, 7.021, -2.001], [8.004, 5.714, -2.001], [6.003, 1.308, -2.001], [4.002, 0.0, -2.001], [2.001, 7.021, -2.001], [4.002, 5.714, -2.001], [2.001, 1.308, -2.001], [8.004, 10.119, 0.0], [6.003, 8.57, 0.0], [8.004, 4.406, 0.0], [6.003, 2.857, 0.0], [4.002, 10.119, 0.0], [2.001, 8.57, 0.0], [4.002, 4.406, 0.0], [2.001, 2.857, 0.0], [8.004, 0.0, 2.001], [6.003, 7.021, 2.001], [8.004, 5.714, 2.001], [6.003, 1.308, 2.001], [4.002, 0.0, 2.001], [2.001, 7.021, 2.001], [4.002, 5.714, 2.001], [2.001, 1.308, 2.001], [8.004, 10.119, 4.002], [6.003, 8.57, 4.002], [8.004, 4.406, 4.002], [6.003, 2.857, 4.002], [4.002, 10.119, 4.002], [2.001, 8.57, 4.002], [4.002, 4.406, 4.002], [2.001, 2.857, 4.002], [8.004, 0.0, 6.003], [6.003, 7.021, 6.003], [8.004, 5.714, 6.003], [6.003, 1.308, 6.003], [4.002, 0.0, 6.003], [2.001, 7.021, 6.003], [4.002, 5.714, 6.003], [2.001, 1.308, 6.003], [4.014, 10.084, 7.966], [3.999, 4.381, 7.982], [0.002, 10.091, 7.987], [7.972, 4.415, 7.99], [1.963, 2.875, 7.984], [6.015, 8.546, 8.023], [2.01, 8.548, 8.024], [5.996, 2.832, 8.03], [3.928, 11.429, 9.887], [4.086, 5.669, 9.953], [7.894, 11.39, 9.951], [0.035, 5.701, 9.975], [1.929, 1.251, 9.948], [2.058, 6.954, 10.033], [6.036, 7.009, 10.062], [5.935, 1.276, 10.066], [0.186, 4.225, 11.813], [3.711, 10.214, 11.875], [4.218, 4.344, 11.913], [2.246, 2.796, 11.906], [7.94, 10.064, 11.942], [1.862, 8.383, 12.096], [6.208, 2.672, 12.196], [5.717, 8.342, 12.226], [1.544, 11.474, 13.569], [0.308, 4.925, 14.009], [4.285, 10.917, 14.041], [4.019, 5.229, 14.079], [6.968, 10.3, 14.106], [7.572, 1.353, 14.205], [6.3, 6.275, 14.267], [1.177, 7.279, 14.297], [2.914, 2.068, 14.337], [4.165, 8.32, 14.405], [0.941, 2.525, 16.07], [2.416, 8.754, 16.095], [7.512, 7.747, 16.116], [1.749, 5.701, 16.156], [5.295, 9.778, 16.191], [6.053, 1.47, 16.182], [4.668, 6.74, 16.19], [6.761, 4.684, 16.198], [3.825, 3.521, 16.197], [3.107, 0.462, 16.209], [0.262, 10.906, 16.223], [7.236, 2.886, 17.191], [2.15, 3.918, 17.202], [0.7, 9.134, 17.214], [7.998, 6.024, 17.215], [2.899, 7.067, 17.235], [6.52, 11.226, 17.24], [3.597, 10.15, 17.25], [5.067, 4.958, 17.256], [4.336, 1.838, 17.261], [1.423, 0.851, 17.267], [5.822, 8.094, 17.274], [0.481, 4.288, 18.566], [1.2, 7.407, 18.571], [5.565, 3.249, 18.573], [7.024, 9.479, 18.58], [1.928, 10.515, 18.587], [2.637, 2.208, 18.582], [4.834, 11.558, 18.59], [3.391, 5.327, 18.582], [4.103, 8.446, 18.59], [7.746, 1.183, 18.591], [6.302, 6.368, 18.599], [4.584, 6.707, 19.786], [1.671, 5.669, 19.774], [6.772, 4.631, 19.782], [5.312, 9.826, 19.788], [2.396, 8.786, 19.783], [7.498, 7.75, 19.784], [6.035, 1.516, 19.788], [3.125, 0.476, 19.789], [0.216, 10.867, 19.787], [3.856, 3.595, 19.781], [0.939, 2.561, 19.779], [3.613, 10.179, 21.053], [0.7, 9.139, 21.048], [5.794, 8.1, 21.053], [4.337, 1.868, 21.046], [1.426, 0.826, 21.05], [6.522, 11.216, 21.052], [5.068, 4.982, 21.046], [2.156, 3.947, 21.041], [7.247, 2.908, 21.046], [2.882, 7.059, 21.045], [7.978, 6.02, 21.045], [4.091, 8.446, 22.294], [1.181, 7.409, 22.29], [6.275, 6.369, 22.292], [4.819, 11.56, 22.296], [1.908, 10.523, 22.293], [7.001, 9.484, 22.296], [5.546, 3.251, 22.29], [2.635, 2.213, 22.287], [7.727, 1.172, 22.292], [3.363, 5.33, 22.286], [0.452, 4.292, 22.286], [3.115, 0.483, 23.531], [0.204, 10.87, 23.537], [5.299, 9.834, 23.541], [3.841, 3.601, 23.52], [0.93, 2.561, 23.525], [6.024, 1.518, 23.533], [4.568, 6.717, 23.533], [1.656, 5.682, 23.522], [6.751, 4.644, 23.526], [2.386, 8.794, 23.535], [7.481, 7.76, 23.533], [3.602, 10.182, 24.807], [0.683, 9.143, 24.806], [5.787, 8.106, 24.81], [4.33, 1.862, 24.794], [1.409, 0.826, 24.792], [6.51, 11.214, 24.81], [5.058, 4.991, 24.791], [2.138, 3.95, 24.781], [7.24, 2.908, 24.793], [2.872, 7.074, 24.796], [7.964, 6.032, 24.797]]}, "structure_relaxed_in_r2scan": {"lattice_angstrom": [[8.004, 0.0, 0.0], [0.0, 11.427, 0.0], [2.15, 0.646, 40.931]], "species": ["Ti", "Ti", "Ti", "Ti", "Ti", "Ti", "Ti", "Ti", "Ti", "Ti", "Ti", "C", "C", "C", "C", "C", "C", "C", "C", "C", "C", "C", "Ti", "Ti", "Ti", "Ti", "Ti", "Ti", "Ti", "Ti", "Ti", "Ti", "Ti", "P", "P", "P", "P", "P", "P", "Ga", "Ga", "In", "In", "Ga", "In", "In", "In", "In", "P", "P", "P", "P", "Ga", "P", "Ga", "P", "Ga", "P", "Ga", "P", "P", "In", "P", "In", "P", "In", "P", "In", "Ga", "P", "Ga", "P", "Ga", "P", "Ga", "P", "P", "In", "P", "In", "P", "In", "P", "In", "Ga", "P", "Ga", "P", "Ga", "P", "Ga", "P", "P", "In", "P", "In", "P", "In", "P", "In", "Ga", "P", "Ga", "P", "Ga", "P", "Ga", "P", "P", "P", "P", "P", "In", "In", "In", "In", "Ga", "Ga", "Ga", "Ga", "P", "P", "P", "P", "P", "P", "P", "In", "P", "In", "In", "In", "Ti", "Ga", "Ga", "Ga", "Ga", "P", "P", "P", "P", "P", "Ti", "Ti", "Ti", "Ti", "Ti", "Ti", "Ti", "Ti", "Ti", "Ti", "Ti", "C", "C", "C", "C", "C", "C", "C", "C", "C", "C", "C", "Ti", "Ti", "Ti", "Ti", "Ti", "Ti", "Ti", "Ti", "Ti", "Ti", "Ti", "C", "C", "C", "C", "C", "C", "C", "C", "C", "C", "C", "Ti", "Ti", "Ti", "Ti", "Ti", "Ti", "Ti", "Ti", "Ti", "Ti", "Ti", "C", "C", "C", "C", "C", "C", "C", "C", "C", "C", "C", "Ti", "Ti", "Ti", "Ti", "Ti", "Ti", "Ti", "Ti", "Ti", "Ti", "Ti", "C", "C", "C", "C", "C", "C", "C", "C", "C", "C", "C"], "cartesian_positions_angstrom": [[1.211, 4.708, -15.032], [3.402, 2.617, -15.034], [0.487, 1.585, -15.039], [6.3, 3.664, -15.024], [7.768, 9.911, -15.011], [7.036, 6.786, -15.01], [1.96, 7.834, -14.992], [4.142, 5.759, -15.0], [5.565, 0.551, -15.012], [2.676, 10.928, -14.996], [4.843, 8.855, -14.995], [1.71, 2.999, -13.733], [0.973, 11.278, -13.676], [0.274, 8.154, -13.653], [6.795, 1.952, -13.674], [2.442, 6.113, -13.643], [7.534, 5.045, -13.648], [4.63, 4.033, -13.654], [6.078, 10.254, -13.639], [3.898, 0.9, -13.642], [5.359, 7.129, -13.635], [3.17, 9.203, -13.61], [2.899, 4.333, -12.678], [7.991, 3.3, -12.65], [0.749, 6.493, -12.606], [7.261, 0.231, -12.636], [2.189, 1.283, -12.633], [6.539, 8.513, -12.615], [5.861, 5.37, -12.557], [1.461, 9.56, -12.551], [5.086, 2.301, -12.519], [3.657, 7.475, -12.499], [4.364, 10.597, -12.512], [3.104, 2.813, -10.818], [2.285, 11.061, -10.811], [6.438, 3.701, -10.769], [5.022, 8.643, -10.767], [1.816, 7.58, -10.659], [5.815, 0.653, -10.67], [7.669, 10.044, -10.432], [4.108, 5.1, -10.324], [0.492, 1.692, -10.17], [7.346, 6.288, -9.965], [4.254, 10.68, -9.685], [6.095, 8.208, -8.18], [1.94, 8.456, -8.131], [1.96, 2.858, -8.052], [6.113, 3.026, -8.002], [7.934, 9.998, -8.056], [3.987, 4.426, -7.997], [0.084, 4.606, -7.991], [4.076, 9.781, -7.637], [8.004, 0.0, -6.003], [6.003, 7.021, -6.003], [8.004, 5.714, -6.003], [6.003, 1.308, -6.003], [4.002, 0.0, -6.003], [2.001, 7.021, -6.003], [4.002, 5.714, -6.003], [2.001, 1.308, -6.003], [8.004, 10.119, -4.002], [6.003, 8.57, -4.002], [8.004, 4.406, -4.002], [6.003, 2.857, -4.002], [4.002, 10.119, -4.002], [2.001, 8.57, -4.002], [4.002, 4.406, -4.002], [2.001, 2.857, -4.002], [8.004, 0.0, -2.001], [6.003, 7.021, -2.001], [8.004, 5.714, -2.001], [6.003, 1.308, -2.001], [4.002, 0.0, -2.001], [2.001, 7.021, -2.001], [4.002, 5.714, -2.001], [2.001, 1.308, -2.001], [8.004, 10.119, 0.0], [6.003, 8.57, 0.0], [8.004, 4.406, 0.0], [6.003, 2.857, 0.0], [4.002, 10.119, 0.0], [2.001, 8.57, 0.0], [4.002, 4.406, 0.0], [2.001, 2.857, 0.0], [8.004, 0.0, 2.001], [6.003, 7.021, 2.001], [8.004, 5.714, 2.001], [6.003, 1.308, 2.001], [4.002, 0.0, 2.001], [2.001, 7.021, 2.001], [4.002, 5.714, 2.001], [2.001, 1.308, 2.001], [8.004, 10.119, 4.002], [6.003, 8.57, 4.002], [8.004, 4.406, 4.002], [6.003, 2.857, 4.002], [4.002, 10.119, 4.002], [2.001, 8.57, 4.002], [4.002, 4.406, 4.002], [2.001, 2.857, 4.002], [8.004, 0.0, 6.003], [6.003, 7.021, 6.003], [8.004, 5.714, 6.003], [6.003, 1.308, 6.003], [4.002, 0.0, 6.003], [2.001, 7.021, 6.003], [4.002, 5.714, 6.003], [2.001, 1.308, 6.003], [4.003, 10.094, 7.973], [3.987, 4.366, 7.975], [-0.006, 10.103, 7.996], [7.965, 4.4, 7.984], [1.952, 2.856, 8.009], [6.008, 8.554, 8.025], [2.0, 8.548, 8.036], [5.988, 2.816, 8.061], [3.939, 11.437, 9.913], [4.068, 5.663, 9.946], [7.871, 11.398, 9.982], [0.021, 5.666, 9.986], [1.922, 1.24, 9.982], [2.036, 6.946, 10.03], [6.024, 6.995, 10.041], [5.928, 1.309, 10.135], [0.133, 4.211, 11.85], [3.722, 10.18, 11.867], [4.192, 4.359, 11.913], [2.22, 2.817, 11.924], [7.882, 10.012, 11.945], [1.838, 8.387, 12.093], [6.143, 2.674, 12.36], [5.683, 8.292, 12.211], [1.561, 11.47, 13.592], [0.357, 4.893, 14.045], [4.242, 10.866, 14.062], [4.03, 5.236, 14.091], [7.008, 10.212, 14.128], [7.62, 1.313, 14.274], [6.301, 6.276, 14.281], [1.224, 7.298, 14.317], [2.89, 2.124, 14.366], [4.207, 8.301, 14.414], [0.947, 2.526, 16.098], [2.416, 8.783, 16.115], [7.524, 7.771, 16.119], [1.74, 5.709, 16.181], [5.3, 9.785, 16.195], [6.048, 1.52, 16.167], [4.671, 6.728, 16.207], [6.758, 4.672, 16.195], [3.833, 3.536, 16.204], [3.114, 0.483, 16.199], [0.261, 10.934, 16.208], [7.234, 2.893, 17.206], [2.158, 3.933, 17.204], [0.7, 9.145, 17.213], [7.992, 6.035, 17.21], [2.891, 7.08, 17.238], [6.519, 11.252, 17.226], [3.614, 10.165, 17.252], [5.081, 4.967, 17.274], [4.323, 1.85, 17.264], [1.428, 0.86, 17.274], [5.815, 8.098, 17.276], [0.472, 4.295, 18.585], [1.212, 7.424, 18.59], [5.562, 3.26, 18.593], [7.027, 9.484, 18.592], [1.922, 10.528, 18.599], [2.637, 2.206, 18.602], [4.832, 11.563, 18.593], [3.392, 5.34, 18.602], [4.109, 8.457, 18.601], [7.741, 1.191, 18.602], [6.301, 6.383, 18.609], [4.59, 6.72, 19.77], [1.674, 5.682, 19.756], [6.775, 4.642, 19.761], [5.315, 9.837, 19.768], [2.398, 8.797, 19.767], [7.504, 7.767, 19.761], [6.039, 1.529, 19.768], [3.13, 0.489, 19.769], [0.217, 10.879, 19.764], [3.856, 3.608, 19.766], [0.94, 2.576, 19.76], [3.618, 10.189, 21.035], [0.71, 9.15, 21.036], [5.801, 8.113, 21.04], [4.342, 1.877, 21.029], [1.432, 0.836, 21.039], [6.527, 11.225, 21.032], [5.075, 4.998, 21.037], [2.162, 3.957, 21.027], [7.252, 2.917, 21.032], [2.893, 7.076, 21.039], [7.987, 6.035, 21.033], [4.103, 8.46, 22.261], [1.191, 7.42, 22.258], [6.286, 6.385, 22.259], [4.83, 11.575, 22.262], [1.917, 10.538, 22.259], [7.012, 9.498, 22.262], [5.556, 3.265, 22.255], [2.643, 2.227, 22.254], [7.738, 1.188, 22.255], [3.373, 5.346, 22.255], [0.462, 4.308, 22.254], [3.13, 0.496, 23.479], [0.215, 10.884, 23.485], [5.312, 9.848, 23.484], [3.856, 3.615, 23.469], [0.944, 2.577, 23.473], [6.035, 1.531, 23.473], [4.586, 6.736, 23.486], [1.672, 5.695, 23.473], [6.766, 4.658, 23.476], [2.402, 8.814, 23.489], [7.496, 7.774, 23.483], [3.619, 10.198, 24.756], [0.708, 9.158, 24.759], [5.806, 8.125, 24.762], [4.345, 1.884, 24.742], [1.43, 0.844, 24.745], [6.53, 11.233, 24.761], [5.074, 5.009, 24.743], [2.156, 3.966, 24.736], [7.255, 2.926, 24.748], [2.893, 7.09, 24.754], [7.98, 6.046, 24.752]]}}], "notes_on_the_results": {"notes": ["the search could add or remove atoms at the chemical potentials given, as if from a reservoir, and the interface energy includes what that gained; had the two crystals been their only source, with pure elements left over or the alloy's proportions shifted, the same cells would give 1.70 J/m², or less if those elements reacted in turn"]}, "run_times": ["structure search with the learned potential PET-MAD, 7 runs (175 to 309 atoms): 1,019 to 1,427 s each on 16 vCPUs (AMD EPYC, Intel Xeon).", "r²SCAN relaxation in our DFT code (230 atoms): 547 s on 16 vCPUs (Intel Xeon).", "r²SCAN single point in our DFT code (230 atoms): 404 s on 60 vCPUs (Intel Xeon)."]}